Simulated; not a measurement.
{"formula": "V4Ni2N", "space_group": "Fd-3m", "property": "a calculation that gave no result", "of": {"calculation": "a core-hole calculation", "settings": {"element": "V"}}, "method": {"name": "a core-hole calculation in r²SCAN, for the crystal as relaxed in r²SCAN", "program": "VASP 6.6.1"}, "caution": "The crystal's structure or ground state is in some doubt; see the notes after the results.", "structure": {"origin_choice": 2, "cell": {"a": 10.782}, "sites": [["V", "16c", 0, 0, 0], ["V", "48f", 0.4435, 0.125, 0.125], ["Ni", "32e", 0.2067, 0.2067, 0.2067], ["N", "16d", 0.5, 0.5, 0.5]], "relaxed_in": "r²SCAN", "starting_structure": "a calculated one from the Materials Project"}, "ground_state": {"method": "r²SCAN", "program": "our DFT code", "energy_above_hull_meV_per_atom": 0, "magnetic_order": "antiferromagnetic"}, "notes_on_the_results": {"notes": ["It was stopped before it finished.", "The remaining notes are on the crystal's structure and ground state.", "DFT often gives a metal weak moments that the real one lacks, so this one's may not be real.", "In its magnetic order, a distortion shifts atoms by up to 0.05 Å, which is averaged out in the structure that is given."]}, "run_times": {"this_calculation": ["VASP, r²SCAN ground state with its core levels, unfinished (56 atoms, 150 k-points, spin-polarised): 16 h on 32 vCPUs (AMD EPYC)."]}}